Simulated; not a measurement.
{"material": "amorphous SiO₂/largely crystalline HfO₂ with an oxide layer of 75% Sr and 25% V", "family": "dipole layers between amorphous silica and largely crystalline hafnia", "design": {"dopant": "V", "codopant": "Sr", "share": 75}, "added_cations_1e14_per_cm2": {"Sr": 5.44, "V": 1.81}, "method": "Learned potentials made this structure. NEP89 quenched the two films, and PET-MAD relaxed them, and then, with every mass set to 25 u, melted the middle of the stack at 5000 K, held it at 3200 K for 4.5 ps, cooled it to 1400 K in 9 ps and then to 100 K, and relaxed it. r²SCAN at 500 eV (PAW, Γ point, dipole correction) then relaxed it for up to 12 steps, towards 0.12 eV/Å. Atoms tagged 0 stayed where the potentials put them, and those tagged 2 moved as one body. The undoped stacks' and crystalline oxides' values were calculated beforehand in the DFT code, with the same PAW files. A threshold shift is the vacuum step of a blank, which is the same stack with a layer of HfO₂, less this stack's.", "check_against_measurements": "This method missed its check: for six elements, differences between mean shifts were 0.32 V off, where 0.25 was allowed and predicting no change gives 0.44. That supports a large change's direction, and not its size. The other quantities are unchecked. Measured with Sr alone, in other stacks: the most negative of five caps of unknown dose (Kirsch et al., Applied Physics Letters, 2008), whose shifts were 0.25 to 0.6 V in size (Sivasubramani et al., VLSI Symposium 2007). No measured shift was compared for V.", "limits": "There is no silicon channel, gate metal or fixed charge, and the layer was put at the interface by hand. The potentials have no explicit long-range electrostatics. PET-MAD's energies favour large dipoles more than r²SCAN's do, so it probably exaggerates differences between layers. The slab's free faces can set its gap. The melt's height is fixed by an assumed volume for each oxide, which the added thickness mostly repeats.", "note": "This is one small glass. Its step scatters from glass to glass by 0.6 to 1.2 V, depending on the layer, so only the mean of many is a prediction. A state's shares are as the DFT code divides it among the atoms, and another division would give other shares.", "zero_of_the_shifts": "The blank only adds HfO₂ to HfO₂, which should shift nothing, yet its vacuum step lies 0.26 ± 0.05 V from that of the stack with no layer, for an unknown cause. So the zero of these shifts is unsure by about that much, and those from the blank were mostly more negative than the measured ones.", "threshold_shift_of_all_cells_V": {"mean": -0.966, "standard_error": 0.083, "cells": 128, "mean_from_the_stack_with_no_layer": -0.702}, "r2SCAN": {"vacuum_step_hafnia_less_silica_eV": -0.966, "slab_gap_eV": 3.15, "highest_filled_state_shares": {"Si": 0.04, "O": 0.95, "Hf": 0.0, "Sr": 0.01, "V": 0.0}, "lowest_empty_state_shares": {"Si": 0.0, "O": 0.29, "Hf": 0.02, "Sr": 0.02, "V": 0.67}, "threshold_shift_V": -1.126, "largest_force_left_eV_per_angstrom": 0.193, "dopants": {"Sr": {"effective_coordination_number": 4.83, "oxygen_bond_angstrom": 2.518, "share_of_its_oxygens_on_Si": 0.3, "share_of_its_oxygens_on_Hf": 0.52}, "V": {"effective_coordination_number": 3.88, "oxygen_bond_angstrom": 1.706, "share_of_its_oxygens_on_Si": 0.12, "share_of_its_oxygens_on_Hf": 0.38}}, "Si_O_Si_bridges": 46, "oxygens_on_one_Si": 5, "O_O_bonds": 0}, "structure_from_the_learned_potentials": {"cell_angstrom": [10.5, 10.5, 29.0], "elements": "Si O Si Si Si O O O O Si O O Si O O O O O Si O O Si O O Si Si O Si O Si O O O O Si O O Si O Si O O O Si Si O Si Si Si O Si O O O Si O O O O O O O O Si O O O O O Si O O O Hf Hf Hf Hf Hf Hf O Hf O Hf O O O O O Hf Hf O O O O Hf O O O Hf O O O O O Hf O O O O Hf Hf Hf Hf O O O O O O O O Hf O Hf O O O Hf O O O O Hf O O O O Hf O Hf O O Hf O O Sr O Sr O O Sr Sr V V O O Sr O Sr O O O O", "tags": "1111011000111011111000110010011000100100011110010011110001100100001101111212212111112121222112222111121212112122121122111121122111221122222212221111111111111111111", "positions_angstrom": [[9.355, 8.385, 11.791], [10.084, 2.046, 11.936], [6.348, 8.073, 11.765], [2.14, 6.948, 9.25], [8.864, 7.868, 6.283], [7.611, 1.36, 12.035], [1.152, 5.667, 9.333], [5.533, 2.681, 6.62], [7.373, 4.471, 5.98], [2.384, 2.802, 8.836], [2.507, 9.328, 12.497], [9.444, 4.289, 10.206], [5.268, 5.15, 11.734], [10.433, 10.126, 8.511], [3.358, 9.84, 9.892], [8.802, 1.232, 9.72], [9.439, 7.763, 10.256], [3.366, 1.841, 9.673], [8.065, 7.501, 9.379], [9.747, 3.645, 5.331], [7.304, 3.575, 8.424], [9.928, 2.061, 5.711], [8.006, 7.819, 12.467], [0.092, 8.08, 12.801], [4.35, 5.27, 8.74], [6.373, 3.944, 7.131], [2.179, 7.64, 10.698], [0.784, 9.171, 7.499], [3.167, 4.187, 8.621], [2.228, 5.265, 12.832], [3.646, 5.12, 12.073], [6.188, 0.344, 5.601], [8.029, 0.079, 7.447], [1.421, 7.861, 8.184], [0.571, 4.527, 10.295], [2.064, 2.247, 7.372], [4.922, 0.519, 7.954], [6.153, 0.621, 12.16], [10.311, 8.581, 6.362], [8.949, 4.845, 6.113], [3.718, 6.763, 8.82], [2.19, 6.762, 13.493], [9.426, 9.988, 11.626], [8.46, 4.608, 8.935], [4.357, 0.567, 9.504], [1.906, 10.106, 6.816], [2.13, 1.106, 6.239], [9.058, 1.015, 11.321], [5.07, 1.144, 6.454], [5.334, 5.141, 7.472], [3.263, 8.775, 11.126], [4.694, 8.217, 11.397], [5.462, 0.719, 10.675], [7.712, 5.926, 9.429], [7.746, 10.481, 5.841], [3.649, 1.097, 5.656], [9.071, 6.394, 5.608], [5.206, 5.089, 10.092], [5.357, 1.347, 13.375], [9.815, 1.931, 7.34], [0.899, 1.515, 5.24], [6.333, 9.569, 12.569], [9.45, 4.824, 7.67], [9.256, 0.728, 8.279], [8.181, 7.773, 7.768], [7.981, 8.925, 5.401], [1.597, 8.938, 14.903], [6.148, 3.973, 12.298], [8.751, 1.072, 5.124], [1.58, 8.283, 13.443], [6.88, 8.253, 10.173], [1.15, 3.086, 9.823], [1.677, 8.928, 20.109], [6.944, 9.072, 23.447], [5.176, 7.45, 18.289], [8.694, 6.488, 22.348], [5.192, 1.236, 22.345], [3.487, 4.778, 19.707], [5.192, 6.485, 22.349], [5.106, 0.953, 20.162], [6.936, 4.812, 19.628], [3.517, 3.348, 18.08], [8.495, 2.011, 18.437], [1.568, 3.721, 19.692], [1.691, 10.366, 23.816], [8.708, 0.938, 20.214], [10.447, 5.079, 21.869], [5.059, 3.843, 15.156], [10.443, 9.074, 23.448], [1.692, 6.486, 22.352], [10.44, 10.328, 21.864], [1.729, 0.992, 20.196], [10.479, 1.043, 18.273], [3.441, 10.323, 21.861], [10.443, 3.822, 23.45], [6.944, 2.349, 22.058], [1.69, 2.672, 23.873], [5.192, 6.15, 20.074], [8.676, 7.482, 18.232], [0.027, 6.207, 18.23], [3.31, 8.654, 18.135], [8.694, 7.923, 23.875], [5.387, 1.434, 16.351], [5.192, 10.364, 23.818], [6.926, 9.897, 19.784], [10.444, 7.604, 22.058], [3.273, 6.094, 18.172], [8.941, 3.678, 19.513], [8.691, 10.365, 23.822], [3.432, 10.039, 19.759], [8.694, 1.236, 22.347], [3.443, 9.072, 23.446], [10.453, 10.099, 19.744], [1.693, 7.926, 23.876], [9.492, 3.954, 14.764], [8.654, 6.162, 20.175], [6.945, 10.322, 21.862], [3.442, 7.598, 22.06], [3.351, 0.81, 18.134], [0.133, 8.78, 18.073], [5.108, 8.895, 19.919], [5.212, 2.117, 18.448], [10.442, 2.356, 22.055], [1.787, 2.148, 18.44], [1.713, 6.225, 20.261], [6.944, 7.599, 22.058], [8.69, 5.114, 23.819], [1.676, 7.508, 18.666], [6.914, 0.76, 18.337], [8.774, 8.923, 19.815], [5.193, 2.672, 23.872], [3.439, 5.071, 21.866], [10.421, 4.986, 19.803], [5.186, 3.648, 19.93], [6.94, 5.073, 21.864], [3.442, 2.349, 22.058], [5.191, 5.114, 23.822], [3.441, 3.821, 23.449], [8.694, 2.673, 23.875], [1.69, 1.238, 22.344], [0.286, 1.451, 14.743], [5.193, 7.923, 23.872], [6.943, 3.82, 23.447], [1.693, 5.115, 23.829], [6.879, 3.294, 18.18], [3.77, 9.734, 15.959], [6.012, 6.513, 12.36], [2.915, 4.688, 16.058], [5.07, 7.589, 16.311], [3.223, 1.809, 14.985], [10.015, 9.763, 15.875], [8.439, 3.785, 12.565], [4.852, 2.198, 14.917], [10.153, 2.713, 15.658], [8.83, 1.912, 16.437], [6.891, 8.561, 18.254], [6.895, 6.581, 15.223], [0.878, 3.211, 16.87], [1.791, 1.908, 12.896], [6.967, 6.068, 18.056], [8.667, 7.777, 16.31], [0.948, 4.937, 11.804], [2.057, 4.136, 13.93]]}, "structure_after_r2SCAN": {"cell_angstrom": [10.5, 10.5, 29.0], "elements": "Si O Si Si Si O O O O Si O O Si O O O O O Si O O Si O O Si Si O Si O Si O O O O Si O O Si O Si O O O Si Si O Si Si Si O Si O O O Si O O O O O O O O Si O O O O O Si O O O Hf Hf Hf Hf Hf Hf O Hf O Hf O O O O O Hf Hf O O O O Hf O O O Hf O O O O O Hf O O O O Hf Hf Hf Hf O O O O O O O O Hf O Hf O O O Hf O O O O Hf O O O O Hf O Hf O O Hf O O Sr O Sr O O Sr Sr V V O O Sr O Sr O O O O", "tags": "1111011000111011111000110010011000100100011110010011110001100100001101111212212111112121222112222111121212112122121122111121122111221122222212221111111111111111111", "positions_angstrom": [[9.287, 8.381, 11.701], [9.978, 2.081, 11.873], [6.316, 8.066, 11.73], [2.13, 6.928, 9.235], [8.864, 7.868, 6.283], [7.513, 1.385, 12.022], [1.143, 5.646, 9.29], [5.533, 2.681, 6.62], [7.373, 4.471, 5.98], [2.384, 2.802, 8.836], [2.371, 9.231, 12.536], [9.42, 4.277, 10.172], [5.21, 5.136, 11.731], [10.433, 10.126, 8.511], [3.264, 9.859, 9.925], [8.742, 1.211, 9.706], [9.396, 7.815, 10.162], [3.363, 1.836, 9.666], [8.002, 7.505, 9.351], [9.747, 3.645, 5.331], [7.304, 3.575, 8.424], [9.928, 2.061, 5.711], [7.959, 7.754, 12.333], [-0.016, 7.948, 12.699], [4.35, 5.27, 8.74], [6.373, 3.944, 7.131], [2.16, 7.604, 10.689], [0.784, 9.171, 7.499], [3.167, 4.187, 8.621], [2.174, 5.128, 12.755], [3.582, 5.097, 11.973], [6.188, 0.344, 5.601], [8.029, 0.079, 7.447], [1.421, 7.861, 8.184], [0.541, 4.513, 10.253], [2.064, 2.247, 7.372], [4.922, 0.519, 7.954], [6.095, 0.563, 12.096], [10.311, 8.581, 6.362], [8.949, 4.845, 6.113], [3.718, 6.763, 8.82], [2.097, 6.612, 13.435], [9.374, 9.994, 11.627], [8.445, 4.617, 8.92], [4.317, 0.538, 9.484], [1.906, 10.106, 6.816], [2.13, 1.106, 6.239], [8.957, 1.016, 11.312], [5.07, 1.144, 6.454], [5.334, 5.141, 7.472], [3.187, 8.772, 11.151], [4.641, 8.33, 11.464], [5.474, 0.65, 10.592], [7.685, 5.923, 9.423], [7.746, 10.481, 5.841], [3.649, 1.097, 5.656], [9.071, 6.394, 5.608], [5.217, 5.001, 10.089], [5.112, 1.204, 13.215], [9.815, 1.931, 7.34], [0.899, 1.515, 5.24], [6.404, 9.551, 12.532], [9.45, 4.824, 7.67], [9.256, 0.728, 8.279], [8.181, 7.773, 7.768], [7.981, 8.925, 5.401], [1.328, 8.607, 14.896], [6.064, 4.072, 12.543], [8.751, 1.072, 5.124], [1.441, 8.103, 13.391], [6.783, 8.238, 10.108], [1.136, 3.072, 9.806], [1.157, 7.856, 19.93], [6.429, 7.966, 23.255], [4.669, 6.38, 18.154], [8.179, 5.382, 22.156], [4.677, 0.131, 22.153], [2.972, 3.704, 19.543], [4.677, 5.38, 22.157], [4.604, -0.128, 19.986], [6.454, 3.747, 19.443], [3.009, 2.294, 17.946], [7.987, 0.942, 18.224], [1.046, 2.644, 19.51], [1.176, 9.261, 23.624], [8.188, -0.14, 20.004], [9.932, 3.974, 21.677], [4.806, 3.179, 15.367], [9.928, 7.969, 23.256], [1.177, 5.381, 22.16], [9.924, 9.223, 21.672], [1.228, -0.09, 19.993], [9.974, -0.018, 18.071], [2.926, 9.218, 21.669], [9.928, 2.717, 23.258], [6.429, 1.244, 21.866], [1.175, 1.567, 23.681], [4.695, 5.066, 19.895], [8.181, 6.432, 17.996], [-0.474, 5.152, 18.031], [2.812, 7.603, 17.973], [8.179, 6.818, 23.683], [4.931, 0.548, 16.153], [4.677, 9.259, 23.626], [6.426, 8.835, 19.585], [9.929, 6.499, 21.865], [2.767, 5.047, 18.037], [8.465, 2.6, 19.284], [8.176, 9.26, 23.63], [2.927, 8.972, 19.575], [8.179, 0.131, 22.155], [2.928, 7.967, 23.254], [9.94, 9.028, 19.538], [1.178, 6.821, 23.684], [9.055, 3.204, 14.772], [8.146, 5.073, 19.989], [6.43, 9.217, 21.67], [2.927, 6.493, 21.868], [2.885, -0.236, 17.944], [-0.366, 7.736, 17.857], [4.606, 7.826, 19.747], [4.71, 1.085, 18.31], [9.927, 1.251, 21.863], [1.283, 1.083, 18.262], [1.192, 5.149, 20.071], [6.429, 6.494, 21.866], [8.175, 4.009, 23.627], [1.165, 6.463, 18.488], [6.395, -0.303, 18.124], [8.272, 7.85, 19.604], [4.678, 1.567, 23.68], [2.924, 3.966, 21.674], [9.913, 3.926, 19.606], [4.691, 2.58, 19.772], [6.425, 3.968, 21.672], [2.927, 1.244, 21.866], [4.676, 4.008, 23.63], [2.926, 2.716, 23.257], [8.179, 1.568, 23.683], [1.175, 0.133, 22.152], [-0.147, 0.748, 14.403], [4.678, 6.818, 23.68], [6.428, 2.715, 23.255], [1.178, 4.01, 23.636], [6.385, 2.234, 18.015], [3.54, 8.777, 15.912], [5.912, 6.526, 12.261], [2.406, 3.725, 15.99], [4.54, 6.504, 16.186], [2.866, 1.431, 14.846], [9.497, 8.821, 15.647], [8.441, 3.846, 12.532], [4.528, 1.608, 14.88], [9.654, 1.805, 15.481], [8.368, 0.877, 16.209], [6.376, 7.507, 18.059], [6.28, 5.282, 15.182], [0.395, 2.179, 16.708], [1.594, 1.532, 12.78], [6.476, 5.001, 17.868], [8.169, 6.729, 16.096], [0.854, 4.963, 11.755], [2.01, 3.874, 13.706]]}, "run_times": ["melt and quench of 2 cells with the learned potential PET-MAD, 64 runs (163 atoms): 2,560 to 5,248 s each on 4 vCPUs (AMD EPYC, Intel Xeon).", "r²SCAN relaxation, 128 runs (163 atoms): 107 to 1,574 s each on 16 vCPUs (AMD EPYC, Intel Xeon).", "HSE06 single point, 4 runs (163 atoms): 439 to 1,027 s each on 16 vCPUs (AMD EPYC, Intel Xeon)."]}